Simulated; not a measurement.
{"formula": "NaCeP2Se6", "space_group": "P2_1/c", "property": "the gap and the moments in a hybrid functional", "method": {"name": "a repeat of a hybrid functional, starting from the crystal as relaxed in r²SCAN+rVV10", "program": "VASP 6.6.1", "settings": {"hybrid": "HSE06"}, "the_first_calculation_was_run_in": "HSE06", "as_run": ["HSE06 couldn't be repeated in VASP. The electrons did not reach self-consistency."], "the_first_calculation_in_general": "Bands and any moments are made self-consistent in the hybrid from the ground state's magnetic order, with atoms held and without spin–orbit coupling. The less a crystal screens, the more exact exchange it needs. In our tests against 125 nonmagnetic solids' measured gaps, HSE06 was mostly nearer where PBE0 gave under 5 eV, which averaged 0.5 too wide. PBE0 was nearer above. Beyond 6.5 eV both fell short. Our DFT code gives the levels and the moments, and our own scripts find the band edges among them."}, "structure": {"cell": {"a": 12.112, "b": 7.681, "c": 11.686, "beta": 111.77}, "sites": [["Na", "4e", 0.1426, 0.1097, 0.3767], ["Ce", "4e", 0.3422, 0.6075, 0.5877], ["P", "4e", 0.1918, 0.6125, 0.2465], ["P", "4e", 0.3187, 0.0996, 0.7479], ["Se", "4e", 0.0833, 0.5015, 0.3392], ["Se", "4e", 0.1123, 0.7, 0.0557], ["Se", "4e", 0.2042, 0.2065, 0.1257], ["Se", "4e", 0.3079, 0.6785, 0.8525], ["Se", "4e", 0.4054, 0.1957, 0.9374], ["Se", "4e", 0.4488, 0.5261, 0.183]], "relaxed_in": "r²SCAN+rVV10", "starting_structure": "a measured one from the Crystallography Open Database"}, "values": {}, "notes_on_the_results": {"notes": ["HSE06 couldn't be repeated in VASP. The electrons did not reach self-consistency."]}, "run_times": {"this_calculation": ["VASP, HSE06 single point with band energies and its r²SCAN start, with its SCF unconverged, 2 runs (40 atoms, 2 k-points, bands at 1 k-point, spin-polarised, light settings): 67 to 82 min each on 16 vCPUs."]}}